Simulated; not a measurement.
{"material": "amorphous HoYO₃ on 4H-SiC", "family": "amorphous insulators on GaN and silicon carbide", "design": {"channel": "4H-SiC", "host": "Ho", "guest": "Y", "share": 0.5, "nitrogen": 0}, "what": "one cell of amorphous HoYO₃", "formula": "Ho20Y20O60", "method": "Quenched from the melt with the learned potential PET-MAD, which also gave the vibrations, and relaxed with its cell in r²SCAN (our DFT code). The gap with vibrations is from one snapshot, so its difference from the gap at rest is noisy. A gap is at Γ. It passes over one filled level for every 20 anions, and up to as many empty ones that are spread over fewer than ten atoms. The optical permittivity is from r²SCAN in VASP.", "check_against_measurements": {"summary": "Barriers for holes were compared with 18 photoemission values from three groups, mostly of simple oxides on GaN. A change of insulator within one group's values was 0.63 eV off, against 1.03 eV for predicting no change, but among the metal oxides alone it was hardly better than predicting no change. Barriers for electrons failed the same check (1.6 eV off, no better than no change), and oxynitrides, the interface's own dipole and the other properties are unchecked.", "properties": {"barrier for holes": {"bar": "missed, with an error in a change of 0.63 eV, where 0.5 was allowed and predicting no change gives 1.03", "least_change_taken_as_resolved": "0.65 eV"}}, "failed": {"barrier for electrons": "an error in a change of 1.63 eV, against a bar of 0.50 and 1.60 for predicting no change"}}, "known_limit": "Against 12 measured cases on GaN and SiC, ten of this method's conduction edges were within about 0.8 eV, as often high as low. MgO's was about 3 eV too low, and that of an oxide of Al and Ti 1.5 eV too high. So a change in the barrier for electrons between insulators was no better than predicting none. Where our DFT code holds a lanthanide's 4f shell in the core, it uses pslibrary's PAW files with an added f projector. That projector was set by agreement with VASP, so a repeat in VASP isn't wholly independent.", "caveats": ["The learned potential treated Ho as Y. DFT has Ho with its 4f shell in the core, so the edges leave out any 4f levels.", "By our own rule, a cell is partly crystallised if its cations' strongest Bragg peak is over half a perfect crystal's. Glassy ones have 0.15 to 0.4 of it, and some lie between.", "The hybrid's gaps of these glasses can miss those of real films by about 2 eV either way. Silica's is 9.9 eV against a measured 8.9 (Afanas'ev and Stesmans, 2000), and MgO's barriers on GaN are 2.3 eV for holes and 0.1 for electrons, against a measured 1.2 and 2.8 (Supardan and colleagues, 2019)."], "quench_ps": 13.8, "partly_crystallised": false, "density_g_cm3": 6.716, "optical_permittivity_zz": 3.749, "gap_ev": {"r2scan": 4.093, "hse06": 5.061, "dielectric_dependent_pbe0": 5.944, "dielectric_dependent_pbe0_with_vibrations": 5.872}, "cations": {"Ho": {"anions_around": 5.9, "median_bond_angstrom": 2.253}, "Y": {"anions_around": 6.1, "median_bond_angstrom": 2.285}}, "largest_force_left_ev_angstrom": 0.035, "structure_from_learned_potential": {"lattice_angstrom": [[11.474, 0.0, 0.0], [0.0, 11.474, 0.0], [0.0, 0.0, 11.474]], "sites_fractional": [["O", 0.9624, 0.1664, 0.2703], ["Ho", 0.1112, 0.2483, 0.1691], ["Ho", 0.1256, 0.9727, 0.9778], ["Ho", 0.9862, 0.3418, 0.4644], ["O", 0.3298, 0.235, 0.6395], ["O", 0.0642, 0.904, 0.376], ["O", 0.1432, 0.4011, 0.3261], ["Ho", 0.6945, 0.0932, 0.3862], ["Ho", 0.949, 0.4885, 0.9533], ["Y", 0.9969, 0.547, 0.2234], ["O", 0.1254, 0.4221, 0.5838], ["O", 0.5941, 0.1838, 0.6034], ["Ho", 0.9268, 0.8946, 0.7022], ["Y", 0.3952, 0.7181, 0.0671], ["O", 0.025, 0.7332, 0.6045], ["O", 0.0219, 0.393, 0.0988], ["O", 0.2558, 0.0291, 0.8496], ["O", 0.6362, 0.2342, 0.2733], ["Ho", 0.4947, 0.5695, 0.5839], ["O", 0.7263, 0.7705, 0.0367], ["Y", 0.9345, 0.7684, 0.4238], ["Ho", 0.2546, 0.3203, 0.4763], ["O", 0.2229, 0.0287, 0.1623], ["O", 0.3776, 0.4663, 0.466], ["O", 0.8609, 0.4463, 0.565], ["Y", 0.7297, 0.3189, 0.625], ["O", 0.9899, 0.901, 0.1068], ["Y", 0.9814, 0.0584, 0.4501], ["O", 0.7347, 0.9983, 0.2312], ["Ho", 0.4849, 0.2786, 0.7609], ["O", 0.5381, 0.3337, 0.9762], ["O", 0.8061, 0.231, 0.0496], ["Y", 0.6691, 0.8096, 0.5833], ["O", 0.587, 0.6832, 0.455], ["O", 0.401, 0.5031, 0.2185], ["O", 0.4973, 0.8356, 0.9398], ["O", 0.0309, 0.1363, 0.015], ["Ho", 0.1778, 0.1062, 0.6781], ["O", 0.079, 0.237, 0.7826], ["O", 0.4973, 0.9906, 0.3738], ["O", 0.7886, 0.4858, 0.0644], ["Y", 0.4439, 0.0866, 0.5391], ["Y", 0.17, 0.6914, 0.8881], ["O", 0.0262, 0.8477, 0.8609], ["Y", 0.2701, 0.5789, 0.345], ["O", 0.0953, 0.6718, 0.3223], ["Ho", 0.1487, 0.8416, 0.2173], ["O", 0.1121, 0.1878, 0.4976], ["O", 0.5391, 0.7165, 0.7019], ["Ho", 0.6388, 0.7205, 0.8642], ["O", 0.7443, 0.8543, 0.7568], ["O", 0.3101, 0.973, 0.6087], ["Y", 0.9265, 0.5786, 0.6823], ["O", 0.4972, 0.1026, 0.8469], ["O", 0.0672, 0.974, 0.6083], ["O", 0.3333, 0.7085, 0.4818], ["O", 0.3269, 0.3177, 0.873], ["O", 0.5501, 0.9536, 0.6401], ["O", 0.2996, 0.5806, 0.9715], ["Ho", 0.7858, 0.343, 0.2026], ["O", 0.4893, 0.0691, 0.0903], ["O", 0.316, 0.7511, 0.2458], ["O", 0.8399, 0.6642, 0.2858], ["O", 0.8238, 0.927, 0.4943], ["O", 0.6916, 0.2372, 0.8209], ["Ho", 0.6312, 0.1745, 0.0062], ["Y", 0.3822, 0.1022, 0.2394], ["Y", 0.6805, 0.4391, 0.8988], ["Y", 0.8831, 0.0616, 0.128], ["O", 0.5639, 0.5836, 0.9902], ["Ho", 0.4619, 0.7965, 0.3619], ["Y", 0.7525, 0.5454, 0.4264], ["O", 0.6172, 0.4308, 0.5013], ["Ho", 0.6761, 0.0441, 0.7645], ["O", 0.5788, 0.4449, 0.7322], ["Ho", 0.6756, 0.623, 0.1512], ["O", 0.8101, 0.6794, 0.5552], ["O", 0.0759, 0.5381, 0.8138], ["Ho", 0.9029, 0.7766, 0.9884], ["Y", 0.1979, 0.8145, 0.5753], ["O", 0.545, 0.7653, 0.1932], ["Ho", 0.3501, 0.1456, 0.9641], ["O", 0.3081, 0.2571, 0.1234], ["O", 0.8666, 0.0722, 0.7443], ["O", 0.8328, 0.2031, 0.4856], ["O", 0.8594, 0.3915, 0.8117], ["O", 0.7322, 0.0158, 0.9696], ["O", 0.2282, 0.8144, 0.0265], ["Y", 0.9067, 0.2074, 0.8668], ["O", 0.018, 0.6426, 0.0472], ["O", 0.6579, 0.4766, 0.2677], ["O", 0.8254, 0.6283, 0.8503], ["Y", 0.5129, 0.3817, 0.3424], ["Y", 0.3861, 0.4287, 0.0409], ["Ho", 0.6185, 0.9149, 0.0958], ["O", 0.8899, 0.4325, 0.3301], ["Y", 0.1791, 0.3868, 0.7598], ["O", 0.2679, 0.7679, 0.7453], ["O", 0.3943, 0.2182, 0.3888], ["Y", 0.4067, 0.8945, 0.7709]]}, "structure_after_r2scan": {"lattice_angstrom": [[11.467, 0.56, -0.075], [0.56, 11.675, -0.044], [-0.075, -0.044, 11.176]], "sites_fractional": [["O", 0.9537, 0.1614, 0.2736], ["Ho", 0.0952, 0.2372, 0.164], ["Ho", 0.1283, 0.9658, 0.9738], ["Ho", 0.9783, 0.3337, 0.4612], ["O", 0.3206, 0.2312, 0.6368], ["O", 0.0844, 0.8894, 0.3865], ["O", 0.1227, 0.3789, 0.3192], ["Ho", 0.7126, 0.1111, 0.4129], ["Ho", 0.9416, 0.4955, 0.9387], ["Y", 0.9992, 0.5308, 0.2194], ["O", 0.1059, 0.4252, 0.5774], ["O", 0.5968, 0.1892, 0.578], ["Ho", 0.9302, 0.8988, 0.6973], ["Y", 0.4119, 0.7177, 0.0524], ["O", 0.0345, 0.7368, 0.5969], ["O", 0.0259, 0.3867, 0.0781], ["O", 0.2584, 0.0209, 0.847], ["O", 0.6522, 0.2461, 0.2929], ["Ho", 0.4884, 0.5808, 0.5921], ["O", 0.7385, 0.7793, 0.0421], ["Y", 0.9377, 0.7694, 0.4134], ["Ho", 0.2491, 0.323, 0.465], ["O", 0.2169, 0.0085, 0.1651], ["O", 0.3689, 0.4612, 0.4922], ["O", 0.8558, 0.449, 0.5675], ["Y", 0.7304, 0.3317, 0.6342], ["O", 0.9931, 0.8989, 0.1077], ["Y", 0.9962, 0.0551, 0.4458], ["O", 0.7324, 0.0054, 0.2425], ["Ho", 0.4815, 0.2819, 0.7427], ["O", 0.5417, 0.3562, 0.0277], ["O", 0.7938, 0.2298, 0.0488], ["Y", 0.6722, 0.8133, 0.5817], ["O", 0.5881, 0.6892, 0.4606], ["O", 0.3775, 0.466, 0.2397], ["O", 0.5039, 0.8477, 0.9378], ["O", 0.0218, 0.127, 0.0164], ["Ho", 0.18, 0.1047, 0.6742], ["O", 0.0797, 0.2378, 0.7855], ["O", 0.4687, 0.976, 0.3677], ["O", 0.7911, 0.4893, 0.0616], ["Y", 0.4414, 0.0827, 0.5321], ["Y", 0.178, 0.6819, 0.8816], ["O", 0.0339, 0.8449, 0.8579], ["Y", 0.2726, 0.5833, 0.354], ["O", 0.0941, 0.6624, 0.3125], ["Ho", 0.1537, 0.8298, 0.2116], ["O", 0.1201, 0.1827, 0.4922], ["O", 0.5512, 0.7273, 0.703], ["Ho", 0.6601, 0.733, 0.8664], ["O", 0.7533, 0.8613, 0.7555], ["O", 0.3135, 0.9693, 0.6005], ["Y", 0.9497, 0.5801, 0.6623], ["O", 0.5016, 0.1214, 0.8478], ["O", 0.0704, 0.9793, 0.6168], ["O", 0.3418, 0.7049, 0.4855], ["O", 0.3343, 0.3157, 0.8723], ["O", 0.5557, 0.9631, 0.6435], ["O", 0.3162, 0.5768, 0.9751], ["Ho", 0.7704, 0.3511, 0.1991], ["O", 0.485, 0.0774, 0.0912], ["O", 0.3234, 0.728, 0.2404], ["O", 0.8405, 0.6605, 0.2837], ["O", 0.8374, 0.9373, 0.4958], ["O", 0.6739, 0.244, 0.8218], ["Ho", 0.618, 0.182, 0.0094], ["Y", 0.3656, 0.0949, 0.2373], ["Y", 0.6592, 0.4402, 0.912], ["Y", 0.8728, 0.0598, 0.1296], ["O", 0.5822, 0.6097, 0.9824], ["Ho", 0.4562, 0.7919, 0.3583], ["Y", 0.7474, 0.5517, 0.4267], ["O", 0.6177, 0.4472, 0.5097], ["Ho", 0.6788, 0.0445, 0.7756], ["O", 0.5556, 0.448, 0.7388], ["Ho", 0.6909, 0.6337, 0.1528], ["O", 0.8227, 0.6865, 0.5414], ["O", 0.0848, 0.5313, 0.8115], ["Ho", 0.9134, 0.7799, 0.9857], ["Y", 0.198, 0.8209, 0.5702], ["O", 0.5472, 0.7721, 0.1905], ["Ho", 0.346, 0.1408, 0.9512], ["O", 0.282, 0.2396, 0.1128], ["O", 0.8642, 0.0719, 0.7585], ["O", 0.8445, 0.2063, 0.5023], ["O", 0.8384, 0.3918, 0.8147], ["O", 0.7237, 0.0167, 0.9773], ["O", 0.2307, 0.805, 0.0208], ["Y", 0.9051, 0.2121, 0.8723], ["O", 0.019, 0.6347, 0.0457], ["O", 0.6421, 0.4916, 0.2657], ["O", 0.8493, 0.6457, 0.8383], ["Y", 0.5157, 0.3785, 0.3567], ["Y", 0.3581, 0.4114, 0.0557], ["Ho", 0.62, 0.9229, 0.1089], ["O", 0.8815, 0.4284, 0.3225], ["Y", 0.1806, 0.3739, 0.7528], ["O", 0.2794, 0.7591, 0.743], ["O", 0.3939, 0.2178, 0.3822], ["Y", 0.4122, 0.882, 0.7619]]}, "run_times": ["r²SCAN and HSE06 on the channel's crystal in our DFT code (8 atoms): 8 s on 16 vCPUs (Intel Xeon).", "melt, quench and vibrations of the glass with PET-MAD, 6 runs (100 atoms): 1,617 to 1,989 s each on 4 vCPUs (Intel Xeon).", "r²SCAN relaxation of the glass in our DFT code, 6 runs (100 atoms): 175 to 1,210 s each on 16 vCPUs (Intel Xeon).", "levels of the glass in our DFT code, once with HSE06 and twice with dielectric-dependent PBE0, 6 runs (100 atoms): 200 to 549 s each on 16 vCPUs (AMD EPYC, Intel Xeon).", "melt and quench of the insulator on the channel with PET-MAD, 10 runs (270 atoms): 1,146 to 2,612 s each on 16 vCPUs (AMD EPYC).", "r²SCAN relaxation of the stack in our DFT code, 10 runs (366 atoms): 250 to 717 s each on 16 vCPUs (Intel Xeon)."]}